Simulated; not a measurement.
{"formula": "NiSb3(PO4)6", "space_group": "R3", "property": "refractive index and optical absorption", "method": {"name": "r²SCAN+U by independent particles, moved to HSE06's gap, without excitons, local fields, phonons or spin–orbit coupling", "program": "dft", "known_error": "We have no test on magnets, and in our tests on 54 other crystals with direct gaps over 1.2 eV, it missed the refractive index measured below the gap by 3% on average."}, "notes": ["The onsets share the error of HSE06's gap. In our tests on 44 magnetic insulators of 3d metals, HSE06 missed the measured gap, mostly an edge of absorption, by 0.7 eV on average, and was usually too wide.", "Coordinates of k are in the reciprocal axes of the conventional cell.", "The remaining notes are on the crystal's structure and ground state.", "In our tests on oxides, the gap in r²SCAN with a U missed measured ones by 0.5 eV on average, and was about as often too wide as too narrow.", "r²SCAN+U can choose the wrong magnetic order, or give one to a crystal that really has none."], "caution": "Some of these results are doubtful; see the notes after them.", "values": {"refractive_index_at_long_wavelengths": 1.7, "electronic_permittivity": 2.89, "refractive_index_at_589_nm": 1.77, "refractive_index_at_589_nm_by_polarisation": {"across c": 1.78, "along c": 1.74}, "birefringence_at_long_wavelengths": 0.019, "birefringence_at_589_nm": 0.039, "abbe_number": null, "onset_of_direct_absorption_at_1_per_μm_eV": 2.51, "onset_above_band_gap_eV": 0.02, "onset_of_direct_absorption_at_10_per_μm_eV": 2.73, "direct_absorption_at_589_nm_per_μm": 0, "efficiency_of_an_ideal_solar_cell_0.5_μm_thick_by_direct_absorption_percent": 10.8}, "structure": {"cell": {"a": 8.273, "c": 22.217}, "sites": [["Ni", "3a", 0, 0, -0.0009], ["Sb", "3a", 0, 0, 0.2092], ["Sb", "3a", 0, 0, 0.4945], ["Sb", "3a", 0, 0, 0.7034], ["P", "9b", 0.0025, 0.7127, 0.6033], ["P", "9b", 0.004, 0.2848, 0.0994], ["O", "9b", 0.0001, 0.8028, 0.5426], ["O", "9b", 0.0334, 0.2027, 0.4418], ["O", "9b", 0.0835, 0.2213, 0.7537], ["O", "9b", 0.0855, 0.2201, 0.0515], ["O", "9b", 0.1429, 0.4612, 0.8279], ["O", "9b", 0.1647, 0.6969, 0.9301], ["O", "9b", 0.1968, 0.7565, 0.6176], ["O", "9b", 0.1976, 0.7532, 0.319]], "relaxed_in": "r²SCAN+U (U = 2.4 eV on Ni)", "starting_structure": "a calculated one from the Alexandria database"}, "ground_state": {"method": "r²SCAN+U", "program": "dft", "energy_above_hull_meV_per_atom": 13, "magnetic_order": "ferromagnetic", "kind_of_order_is_decided_in_this_method": false}, "notes_on_the_results": {"notes": ["Every transition is moved up by 1.43 eV, which makes the least direct gap 2.50 eV, as in HSE06. That is also its band gap, to within 0.02 eV.", "The transition across r²SCAN+U's least direct gap, at a point near k = (0, 0, 0.53), is forbidden or nearly so: its Kane energy 2|p|²/m is under 0.01 eV. No transition at that point up to 3.0 eV higher has a mean Kane energy of 1 eV.", "The polarisations' onsets lie close together: their spread, from where one reaches 1 per μm to where all do, is 0.05 eV.", "Up to 9 eV, the mean ε₂, smoothed, has peaks of 1.1 at 2.8 eV, 0.94 at 4.9 eV and 1.4 at 7.6 eV.", "The mean index rises by 0.1551 from 656 to 486 nm, for an Abbe number of 5.0, which doesn't count, since the crystal absorbs at or near those wavelengths.", "Sunlight (AM1.5G) offers 6.4 mA/cm² above the band gap of 2.48 eV, of which a film 500 nm thick on a mirror, with no reflection at its front, absorbs 5.4. With only the radiative loss of a perfect absorber with that gap, a film's efficiency would be 10.8%. That is as uncertain as the absorption near the edge.", "The shift exceeds the gap that it corrects, so the strength of the absorption near the edge is uncertain. Where that absorption is strong, the index is uncertain too, even at long wavelengths. In a magnet one shift for all transitions is crude, and those within an ion's own shell, which colour many such crystals, are missing. If p, d or f levels of Sb form a band edge, spin–orbit coupling mixes them, which can brighten a weak or forbidden transition, though not one that parity forbids.", "The remaining notes are on the crystal's structure and ground state.", "The magnetic order is undecided, since the lowest states are too close to rank with confidence. The spins lie 8.3 Å or more apart and hardly couple, so they would be paramagnetic at all but the lowest temperatures."]}, "run_times": {"this_property": ["HSE06 single point with band energies (34 atoms, 16 k-points, bands at 4 k-points, spin-polarised): 2.9 min on 16 vCPUs (AMD EPYC).", "r²SCAN+U single point with independent-particle optics, 2 runs (34 atoms, 98 k-points, spin-polarised): 1.8 min (1 k-point for the optics, 48 empty bands) and 24 min (102 empty bands) on 16 vCPUs (AMD EPYC).", "Together these used 7.6 vCPU-hours."]}}